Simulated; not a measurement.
{"formula": "TlCdSbCl6", "space_group": "P312", "property": "relaxed structure and formation energy", "method": {"name": "r²SCAN+rVV10", "program": "our DFT code"}, "notes": ["A learned potential took the relaxation's first steps, and DFT finished it. No distortion of lower symmetry was looked for, except any that an order of spins or orbitals brings, so the crystal may be unstable against one.", "The values with spin–orbit coupling rest on a further run, with no atom moved. All the others leave it out. In our tests on six compounds, our DFT code and VASP differed by 0.01 eV per atom on average in the coupling's effect on the formation energy.", "The hull is built from a list of measured and predicted phases of these elements, in the same method. Most of those were relaxed by a learned potential and then loosely by DFT, which in a few left the potential's cell as it was.", "Without spin–orbit coupling, which lowers free atoms of Tl, Pb, Bi and Po, the cohesive energy is too high.", "Our list of phases has no other structure of this formula, so none was compared.", "Without spin–orbit coupling, the gap in r²SCAN+rVV10 of a halide of Tl or Pb is typically about 10% too narrow.", "With spin–orbit coupling a gap in r²SCAN+rVV10 is usually too narrow, so it needn't be nearer the real one than the gap without."], "values": {"formation_energy_eV_per_atom": -1.199, "energy_above_hull_meV_per_atom": 56, "cohesive_energy_eV_per_atom": 2.79, "band_gap_eV": 3.24, "gap_is_direct": false, "least_direct_gap_eV": 3.41, "density_g_per_cm3": 3.94, "volume_Å3_per_atom": 30.47, "magnetic_order": "none", "formation_energy_with_spin_orbit_eV_per_atom": -1.173, "band_gap_with_spin_orbit_eV": 3.0, "least_direct_gap_with_spin_orbit_eV": 3.26, "dimensions_of_bonding": 3, "is_polar": false, "nearest_neighbours_Å": {"Cd–Cl": 2.63, "Sb–Cl": 2.67, "Tl–Cl": 3.15}, "neighbours": {"Tl": "6 Cl at 3.15 Å [TlCl₆ octahedron]", "Cd": "6 Cl at 2.63 Å [CdCl₆ octahedron, angles 84 to 98°]", "Sb": "6 Cl at 2.67 Å [SbCl₆ octahedron, angles 82 to 98°]", "Cl": "1 Cd at 2.63 Å, 1 Sb at 2.67 Å (Cd–Cl–Sb 97°) and 1 Tl at 3.15 Å"}, "shortest_distances_of_other_pairs_Å": {"Cd–Sb": 3.97}, "lowest_mixture_of_other_formulas": [{"formula": "TlCdCl3", "space_group": "Pnma", "share_of_atoms": 0.556, "formation_energy_eV_per_atom": -1.38, "structure_is_from": "the Materials Project"}, {"formula": "SbCl3", "space_group": "Pnma", "share_of_atoms": 0.444, "formation_energy_eV_per_atom": -1.099, "structure_is_from": "the Materials Project"}], "energy_above_that_mixture_meV_per_atom": 56}, "structure": {"cell": {"a": 6.873, "c": 6.702}, "sites": [["Tl", "1a", 0, 0, 0], ["Cd", "1d", "1/3", "2/3", 0.5], ["Sb", "1f", "2/3", "1/3", 0.5], ["Cl", "6l", 0.0036, 0.3754, 0.2723]], "relaxed_in": "r²SCAN+rVV10", "before_relaxation": {"source": "a calculated one from the Alexandria database", "space_group": "P312", "cell": {"a": 6.97, "c": 7.033}, "sites": [["Tl", "1a", 0, 0, 0], ["Cd", "1d", "1/3", "2/3", 0.5], ["Sb", "1f", "2/3", "1/3", 0.5], ["Cl", "6l", 0.0014, 0.3707, 0.2835]]}}, "notes_on_the_results": {"notes": ["Through its 6 Cl, Tl shares corners with 6 Cd and 6 Sb. Through its 6 Cl, Cd shares edges with 3 Sb, and corners with 6 Tl. Through its 6 Cl, Sb shares edges with 3 Cd, and corners with 6 Tl.", "The formation energy is relative to hcp Tl, hcp Cd, rhombohedral Sb and Cl₂ molecules.", "No moments survive from a start with parallel spins.", "The band gap is indirect, from Γ to a point near k = (0.67, −0.33, 0.11). The least direct gap lies at Γ. Here k is in the reciprocal axes of the conventional cell."], "on_the_method": {"known_error": "On compounds with a large volume per atom in our tests, it missed measured formation enthalpies by 0.06 eV per atom and volumes by 1.7% on average. Its competing phases and elements may have used any of our builds. Put on one zero, their energies agreed within 0.13 meV per atom in nine of ten, but about one magnetic run in fifty ended in another state."}}, "run_times": {"relaxation_and_ground_state": ["The learned potential PET-MAD, first guess at the structure, which DFT may not use (9 atoms): 11 s on 4 vCPUs (Intel Xeon).", "Our DFT code, r²SCAN+rVV10 single point, 2 runs (9 atoms): 11 s (3×3×3 k-mesh) and 21 s (4×4×4 k-mesh, spin-polarised) on 4 vCPUs (Intel Xeon).", "Our DFT code, r²SCAN+rVV10 relaxation (9 atoms, 4×4×4 k-mesh, 8 steps): 44 s on 4 vCPUs (Intel Xeon).", "Our DFT code, r²SCAN+rVV10 relaxation (9 atoms, 150 k-points, 2 steps): 6 s on 16 vCPUs (Intel Xeon).", "Our DFT code, r²SCAN+rVV10 single point with band energies, 2 runs (9 atoms, 4×4×4 k-mesh): 25 s (bands at 21 k-points) and 35 s (bands at 35 k-points) on 4 vCPUs (Intel Xeon).", "Our DFT code, r²SCAN+rVV10+SOC single point with band energies, 2 runs (9 atoms, 3×3×3 k-mesh): 11 s (bands at 11 k-points) and 15 s (with a search for the band edges over many further k-points) on 16 vCPUs (Intel Xeon).", "Together these used 18 vCPU-minutes."]}}